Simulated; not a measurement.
{"formula": "SrMn2O6", "space_group": "P-31m", "property": "Bader charges", "method": {"name": "r²SCAN+U (U = 1.7 eV on Mn), with Bader's analysis of the density", "program": "our DFT code", "known_error": "In our tests on over 100 crystals, our DFT code's and VASP's mean charges of an element differed by 0.01 e in the median, and by about 0.3 e at most, in perchlorates, where our DFT code's match a calculation with all the electrons."}, "notes": ["A Bader charge is not an oxidation state: in a salt it's usually smaller, and in an alloy it also counts how the atoms share the space.", "Our own script averages the atoms' charges, and gives any maximum of the density on a bond between two like atoms of a non-metal or metalloid to those atoms.", "Electrons between the atoms, as in an electride, count as an atom's unless the density has a maximum there.", "The remaining notes are on the crystal's structure and ground state.", "r²SCAN+U can choose the wrong magnetic order, or give one to a crystal that really has none."], "caution": "The crystal's structure or ground state is in some doubt; see the notes after the results.", "structure": {"cell": {"a": 4.909, "c": 5.413}, "sites": [["Sr", "1a", 0, 0, 0], ["Mn", "2d", "1/3", "2/3", 0.5], ["O", "6k", 0.3866, 0, 0.3046]], "relaxed_in": "r²SCAN+U (U = 1.7 eV on Mn)", "starting_structure": "a calculated one from the Open Quantum Materials Database"}, "values": {"mean_charges_e": {"Sr": 1.71, "Mn": 2.06, "O": -0.97}, "mean_basin_volumes_Å3": {"Sr": 17.4, "Mn": 6.3, "O": 13.8}}, "ground_state": {"method": "r²SCAN+U", "program": "our DFT code", "energy_above_hull_meV_per_atom": 164, "magnetic_order": "ferromagnetic"}, "notes_on_the_results": {"notes": ["The remaining notes are on the crystal's structure and ground state.", "The gap depends on the magnetic order: on the k-points of the final runs in r²SCAN+U, an order with opposed spins at +5.9 meV per Mn has a gap of about 0.6 eV, where the given order has none.", "The Mn ions lie on a symmetry axis and, by a rough count from the net moment, may have their d level partly filled, and no run started from a Jahn–Teller distortion that alternates from ion to ion. So r²SCAN+U could have missed a gap that needs such a distortion, or an order of the orbitals or charges.", "The crystal comes out as a metal with its U, which suits insulators: a U favours moments, and an order of charges or orbitals that would open a gap can be missed."]}, "run_times": {"this_property": ["Our DFT code, r²SCAN+U single point with Bader charges (9 atoms, 1,200 k-points, spin-polarised): 24 s on 16 vCPUs (AMD EPYC)."]}}